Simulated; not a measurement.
{"formula": "CaLa2Cu2O6", "space_group": "I4/mmm", "property": "surface energy and band edges", "of": {"face": "(1 0 5)", "termination": "O, with O at 0.18 Å and LaCuO at 1.01 Å beneath it as cut"}, "method": {"name": "r²SCAN on a slab", "program": "dft"}, "notes": ["The cut parts a slightly buckled plane of atoms, and a face that ends in the whole plane can have very different values.", "The cut breaks 19.3 La–O (2.62 to 2.76 Å), 7.7 Cu–O (1.91 to 2.40 Å) and 3.9 Ca–O (2.48 Å) bonds per nm², for the two new faces together.", "The slab is bare and stoichiometric. A learned potential (PET-OMat) chose its cut and starting positions, from which r²SCAN relaxed it, with its middle held.", "The remaining notes are on the crystal's structure and ground state.", "r²SCAN can choose the wrong magnetic order, or give one to a crystal that really has none."], "caution": "Some of these results are doubtful; see the notes after them.", "structure": {"cell": {"a": 3.81, "c": 19.348}, "sites": [["Ca", "2a", 0, 0, 0], ["La", "4e", 0, 0, 0.1748], ["Cu", "4e", 0, 0, 0.4195], ["O", "4e", 0, 0, 0.2952], ["O", "8g", 0, 0.5, 0.0819]], "relaxed_in": "r²SCAN", "starting_structure": "a calculated one from the Open Quantum Materials Database", "slab": {"atoms": 132, "thickness_A": 16.3, "surface_cell": {"a": 7.62, "b": 13.71, "gamma": 98.0}}}, "values": {"surface_energy_J_per_m2": null, "ionisation_energy_eV": null, "electron_affinity_eV": null}, "ground_state": {"method": "r²SCAN", "program": "dft", "energy_above_hull_meV_per_atom": 9, "magnetic_order": "antiferromagnetic"}, "notes_on_the_results": {"notes": ["The slab, or the cell that it's set against, may not have kept the crystal's state of spins and orbitals, since the slab has under a quarter of that cell's gap. So its figures are unreliable, and none is given as a value.", "The remaining notes are on the crystal's structure and ground state.", "Without a U, the gap in r²SCAN of a compound with moments on an open d shell can be several times too narrow."], "on_the_method": {"known_error": "None applies, since it gives no value."}}, "run_times": {"this_property": ["The learned potential PET-OMat, first guess at the structure, which DFT may not use (22 atoms): 8 s on 4 vCPUs (Intel Xeon).", "The learned potential PET-OMat, screening and relaxations of candidate slabs, 4 runs: from 66 s (at most 96 atoms, 1 face) to 5.4 min (at most 96 atoms, 9 faces) on 16 vCPUs (AMD EPYC), summing to 10 min.", "r²SCAN relaxation in a fixed cell, 8 runs (spin-polarised, cell with vacuum): from 57 s (88 atoms, 6 k-points, 6 steps) to 20 min (132 atoms, 20 k-points, 7 steps) on 16 vCPUs, summing to 64 min.", "r²SCAN single point, 14 runs (spin-polarised): from 14 s (22 atoms, 108 k-points) to 11 min (88 atoms, 32 k-points, cell with vacuum) on 16 vCPUs, summing to 61 min.", "r²SCAN single point (132 atoms, 40 k-points, spin-polarised, cell with vacuum): 14 min on 32 vCPUs (Intel Xeon).", "HSE06 single point with band energies (22 atoms, 32 k-points, bands at 4 k-points, spin-polarised): 56 s on 16 vCPUs (AMD EPYC).", "r²SCAN single point with band energies (22 atoms, 32 k-points, bands at 1 k-point, spin-polarised): 27 s on 4 vCPUs (Intel Xeon).", "r²SCAN single point with band energies, 2 runs (spin-polarised): 8 s (22 atoms, 100 k-points, bands at 1 k-point) and 8.6 min (110 atoms, 12 k-points, bands at 17 k-points, cell with vacuum) on 16 vCPUs.", "HSE06 single point, with its SCF unconverged (88 atoms, 6 k-points, spin-polarised, cell with vacuum): 36 min on 32 vCPUs (Intel Xeon).", "HSE06 single point, out of memory (88 atoms, 6 k-points, spin-polarised, cell with vacuum): 53 s on 32 vCPUs (Intel Xeon).", "HSE06 single point, 2 runs (6 k-points, spin-polarised, cell with vacuum): 5.5 min (66 atoms) and 14 min (88 atoms) on 16 vCPUs (AMD EPYC).", "Together these used 71 vCPU-hours.", "These runs were for 4 cuts of its faces together."]}}